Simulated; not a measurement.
{"formula": "GdZnAl", "space_group": "P6_3/mmc", "property": "electric field gradients and quadrupole couplings", "method": {"name": "r²SCAN", "program": "dft", "known_error": "In our tests on 74 crystals, none a known magnet or with a U, 83 quadrupole couplings lay typically 10% from the measured ones, but small ones can be far off, and in four salts with nearly degenerate d orbitals Fe's Mössbauer splittings were mostly 1.6 to 3 times too large."}, "notes": ["The gradients are for atoms at rest. Vzz is the tensor's principal value of largest size. A coupling is the size of eQVzz/h, for the isotope's tabulated quadrupole moment Q (Stone, IAEA, INDC(NDS)-0833, 2021).", "Spin–orbit coupling is left out, which can move the gradients at and beside Gd. In our tests it moved some heavy elements' by next to nothing, and Bi's in Bi₂Se₃ by over half.", "The gradient at Gd is less sure than the known error says: in our tests on three metals, Gd's was 0.4 to 1.6 times the measured one.", "The gradients are those of the magnetic state, whose order, uneven filling of the orbitals or slight distortion can give a site a gradient or an asymmetry that the structure's symmetry forbids. Where it makes a site's atoms differ, the largest is given. An NQR line leaves out the hyperfine field of that order, which would split it.", "The remaining notes are on the crystal's structure and ground state.", "A real form can lie above another if it is made at high pressure or temperature. DFT can also misrank two forms, as r²SCAN puts rutile above anatase, and hcp Co above bcc.", "r²SCAN can choose the wrong magnetic order in a metal."], "caution": "Some of these results are doubtful; see the notes after them.", "structure": {"cell": {"a": 4.494, "c": 7.209}, "sites": [["Gd", "2a", 0, 0, 0], ["Zn", "2c", "1/3", "2/3", 0.25], ["Al", "2d", "1/3", "2/3", 0.75]], "relaxed_in": "r²SCAN", "starting_structure": "a calculated one from the Materials Project"}, "values": {"sites": {"Gd": {"Vzz_1e21_V_per_m2": -6.29, "asymmetry": 0.0, "isotope": "155Gd", "quadrupole_coupling_size_MHz": 193, "highest_NQR_line_MHz": 96.6}, "Zn": {"Vzz_1e21_V_per_m2": 6.05, "asymmetry": 0.0, "isotope": "67Zn", "quadrupole_coupling_size_MHz": 17.8, "highest_NQR_line_MHz": 5.35}, "Al": {"Vzz_1e21_V_per_m2": 2.63, "asymmetry": 0.0, "Vzz_axis": "along c", "isotope": "27Al", "quadrupole_coupling_size_MHz": 9.31, "highest_NQR_line_MHz": 2.79}}}, "ground_state": {"method": "r²SCAN", "program": "dft", "energy_above_hull_meV_per_atom": 15, "magnetic_order": "ferromagnetic"}, "notes_on_the_results": {"notes": ["By Löwdin's projections, Al's p orbital along the axis of Vzz holds 0.87 electrons, and the two across it 0.99 each on average. These counts move charge from anions to cations, so they compare only between sites with like neighbours, and to about 0.03 electron. In our tests an imbalance of under 0.2 electron followed the gradient poorly.", "At Gd and Zn, a coarser mesh of k-points may change the gradient by up to a quarter, or by 0.04 × 10²¹ V/m² where it is small.", "The remaining notes are on the crystal's structure and ground state.", "The crystal lies 15 meV per atom above another structure of this formula, one built by analogy with a form of SmZnAl, in space group C2/m."]}, "run_times": {"this_property": ["r²SCAN single point with electric field gradients, 2 runs (6 atoms, spin-polarised): 23 s (1,764 k-points) and 34 s (3,888 k-points) on 16 vCPUs (AMD EPYC).", "r²SCAN single point (6 atoms, 847 k-points, spin-polarised): 41 s on 4 vCPUs (AMD EPYC).", "Together these used 18 vCPU-minutes."]}}